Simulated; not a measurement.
{"formula": "La4GeAs2Te", "space_group": "P2/m", "property": "plasma frequency and Fermi velocity", "method": {"name": "r²SCAN+rVV10", "program": "The DFT code and BoltzTraP2 26.3.1", "known_error": "In our tests on 28 metals, its plasma frequencies missed the measured ones by 13% in the median and were mostly too high, most of all in the magnets Fe and FeSn, at 1.7 and 2.6 times the measured."}, "notes": ["BoltzTraP2 interpolated the bands from 638 irreducible k-points. The sums over the Fermi surface are at 300 K, without spin–orbit coupling. The plasma frequency is Drude's, unscreened. All electrons are taken to have one mean free path λ, which isn't calculated. Correlations that make electrons heavier are left out."], "caution": "Some of these results are doubtful; see the notes after them.", "structure": {"cell": {"a": 7.68, "b": 4.415, "c": 7.69, "beta": 109.18}, "sites": [["La", "2m", 0.264, 0, 0.7663], ["La", "2n", 0.2563, 0.5, 0.2438], ["Ge", "1a", 0, 0, 0], ["As", "1e", 0.5, 0.5, 0], ["As", "1g", 0.5, 0, 0.5], ["Te", "1f", 0, 0.5, 0.5]], "relaxed_in": "r²SCAN+rVV10", "starting_structure": "a calculated one from the Alexandria database"}, "values": {"plasma_frequency_eV": 1.48, "rms_fermi_velocity_1e5_m_per_s": 4.22, "resistivity_times_mean_free_path_1e-16_ohm_m2": 104, "lowest_plasma_frequency_eV": 1.24, "highest_plasma_frequency_eV": 1.58, "resistivity_times_mean_free_path_along_best_axis_1e-16_ohm_m2": 82.8, "resistivity_times_mean_free_path_along_worst_axis_1e-16_ohm_m2": 136}, "ground_state": {"method": "r²SCAN+rVV10", "program": "dft", "energy_above_hull_meV_per_atom": 28, "magnetic_order": "none"}, "notes_on_the_results": {"notes": ["The plasma frequency is 1.58 eV along [10−1], 1.58 along b and 1.24 along [101], with a root mean square of 1.48. On their own k-mesh, these sums have 0.14 states per eV and atom at the Fermi level.", "The resistivity times λ is 82.8 × 10⁻¹⁶ Ω m² along b, 105 along [10−1] and 136 along [101], with a harmonic mean of 104.", "In this method it has few carriers, whose number rests on a slight overlap of the bands, so these figures are only rough."]}, "run_times": {"this_property": ["r²SCAN+rVV10 single point with band energies, 5 runs (8 atoms, 200 k-points): from 13 s (bands at 241 k-points) to 22 s (bands at 638 k-points) on 16 vCPUs (AMD EPYC), summing to 84 s.", "BoltzTraP2, band interpolation and Boltzmann transport, 3 runs (8 atoms, 5 bands): from 3 s (91 irreducible k-points) to 4 s (638 irreducible k-points) on 4 vCPUs (AMD EPYC), summing to 11 s.", "Together these used 23 vCPU-minutes."]}}